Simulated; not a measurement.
{"fragment": "H", "formula": "H", "covered_by": "N*, 20 in the cell, or 14.8 a nm²", "face": "Mo₃Si(110)", "about": "Part of a network of reactions for the thermal atomic layer deposition of Mo3Si on itself. The slab was cut from the crystal at rev-vdW-DF2's lattice (a = 4.891 Å), and is 6.7 Å thick, with its lowest 44% of atoms held and Si outermost. In rev-vdW-DF2 it had the lowest surface energy of 15 endings of 5 low-index faces that aren't polar, each in its smallest cell, at chemical potentials midway between those of the film's equilibria with its two neighbouring solids. In rev-vdW-DF2's tests of this slab with Cl, CO and an adatom, a finer k-mesh than the energies' moved an energy of adsorption by up to 0.008 eV (0.5%), a wider cell (where the site was the same) by 0.005 eV (0.3%), and more held layers by 0.05 eV (3.1%), where the percentages are of those energies' mean size.", "method": "Plane-wave PAW DFT in our DFT code. rev-vdW-DF2 made the structures and vibrations, from starts that learned potentials proposed, and r²SCAN+rVV10, optB88-vdW and RPBE are single points on those structures. optB88-vdW is close kin to rev-vdW-DF2, so their agreement shows little. RPBE has no dispersion, so it binds large fragments too weakly, to the slab and to each other. A star marks what is adsorbed. Energies are electronic, with no zero-point energy unless they say so. PET-MAD ran with D3 dispersion. The slab is Mo48Si24, with its lowest 32 atoms held, in a cell of 1.35 nm² by 22.5 Å, with a dipole correction. Its k-mesh is 2×2 shifted for structures and 3×3 shifted for energies, which are extrapolated from a Gaussian smearing of 0.2 eV. Each energy had a search for lower electronic states. rev-vdW-DF2's also tested for a magnet, and the other methods have spin only where it found one. In a bond or a structure the slab's atoms are marked (s) and the layer's (l), and z is from the slab's highest atom under the layer alone. Atoms count as bonded within 1.22 times the sum of their covalent radii plus 0.1 Å, and hollows of different stacking aren't told apart. Wavenumbers are with the slab held still, so by the reduced mass the stretch of a bond to one of its atoms is too low, by up to about half where that atom is much the lighter. The layer is held still too, so the stretch of a heavy atom's bond to one of its light atoms can be several times too low. The layer's copies are spectators, and whatever the equation names is added to them. Every structure has that same count, which stay whole on the slab but are arranged anew, and its energy is taken against the layer alone, as its own search arranged it, which needn't be the lowest way. What is added can squeeze the spectators into the rest of a small cell, which can cost more than on a wide face at this coverage. Only a metal atom that is added, bare or in a complex, may bond to spectators, and not if one of its ligands is their like. Any other bond to one counts as another species, and so as another step. Whether such a layer would form, or last at a process's temperature, isn't tested here.", "the_layer_alone_in_rev-vdW-DF2": {"copies_by_their_bonds": {"N to 2 Mo and 2 Si": 5, "N to 1 Mo and 1 Si": 5, "N to 4 Mo": 3, "N to 2 Mo and 1 Si": 2, "N to 4 Mo and 1 Si": 2, "N to 3 Mo and 1 Si": 2, "N to 1 Mo and 2 Si": 1}, "copies_under_a_slab_atom": 4, "it_rebuilds_the_face": "It moves atoms of the slab by up to about 1.5 Å."}, "known_errors": ["Against 9 binding energies of H, O and small molecules on Ru, Rh and Ir, derived from measurements, the mean absolute error was 0.33 eV (29% of the mean size) in rev-vdW-DF2, 0.49 (43%) in r²SCAN+rVV10, 0.33 (29%) in optB88-vdW and 0.29 (25%) in RPBE. In rev-vdW-DF2, all of them were too strong. RPBE's error is mostly that of NH₃ and two alkanes, which it binds too weakly or not at all. In rev-vdW-DF2, 7 differences between them of over 0.2 eV (0.61 on average) were 25% off, and 100% had the right sign. So rev-vdW-DF2 missed our pass mark (0.2 eV and 25%, with differences under 50% off and 85% right in sign). Trends between faces are barely tested. No measured case had a halogen, a precursor or a large ligand, or was on Mo or a compound.", "That check is of clean faces. Among spectators only two values were checked, water's binding among O on Ru and CO's barrier to burning among O on Rh (with 0.44 of a layer, against the measured 0.5), and the mean absolute error was 0.18 eV (20% of the mean size) in rev-vdW-DF2, 0.33 (37%) in r²SCAN+rVV10, 0.18 (21%) in optB88-vdW and 0.27 (30%) in RPBE. These are too few for a pass.", "A lower arrangement may exist. A fragment that is no step's reactant has seldom had such a start.", "Of 161 random states and tops on covered faces, a search twice as long from another seed found one lower by over 0.1 eV for 29 (18%), by 1.12 eV at most, and only a higher one for 25. It found one for 1 of the 2 that had none.", "In 14 random cases with no spin in the narrower cells, VASP's r²SCAN+rVV10 gave the saddles' heights over their two ends within 0.008 eV of this program's on average (1.0% of their mean size), and 0.04 eV at worst."], "search": "The learned potential PET-MAD relaxed 120 starts, and then 96 changes to the lowest. Some were set aside, as two spectators came within bonding distance (39 starts); it bonded to a spectator (6 starts). Another learned potential relaxed the lowest again. DFT relaxed 2 of the proposed structures.", "reaction": "0.5 H2(g) → H*", "its_energy_eV": {"covered": {"r²SCAN+rVV10": -1.12, "optB88-vdW": -1.2, "RPBE": -0.89, "signs": "agree"}, "clean": {"rev-vdW-DF2": -0.09, "r²SCAN+rVV10": -0.14, "optB88-vdW": -0.02, "RPBE": 0.07}}, "rise_from_the_clean_face_eV": {"r²SCAN+rVV10": -0.98, "optB88-vdW": -1.18, "RPBE": -0.96, "signs": "agree"}, "in_rev-vdW-DF2": {"bonded": "H to 1 Si", "bonded_on_the_clean_face": "H to 3 Mo", "bonds_to_the_slab_Å": {"H1–Si(s)": [1.48]}, "bader_charge_e": -0.64, "work_function_eV": {"the_layer_alone": 5.48, "with_it": 5.43}, "wavenumbers_cm-1": "687 741 2156", "to_the_nearest_spectators_Å": ["H1–N(l) 2.70", "H1–N(l) 2.71", "H1–N(l) 2.73"], "structure_Å": "H1 0.00 0.00 0.89; Si(s) -1.20 -0.31 0.07; N(l) -2.67 0.30 0.62; N(l) -1.09 0.52 -1.54; N(l) -1.24 -2.01 -0.47"}, "notes_on_the_results": {"doubts": ["H*, with the layer, moves an atom of the slab by about 1.63 Å, so it doesn't simply lie on the face as that was cut."]}, "run_times": ["a search for a fragment's layers with the learned potential PET-MAD (100 atoms): 3,204 s on 16 vCPUs (AMD EPYC).", "anneals by molecular dynamics, and relaxations with a learned potential, and not DFT (92 atoms): 135 s on one shared H100.", "relaxations with a learned potential, and not DFT, 2 runs (92 to 93 atoms): 2 s each on one shared H100.", "rev-vdW-DF2 relaxation of a slab in our DFT code, 7 runs (92 to 93 atoms): 86 to 157 s each on 16 vCPUs (AMD EPYC).", "rev-vdW-DF2 single point on a slab in our DFT code, with a search for lower electronic states, 6 runs (92 to 93 atoms): 26 to 1,015 s each on 16 vCPUs (AMD EPYC, Intel Xeon).", "a search for a fragment's poses with the learned potential PET-MAD (73 atoms): 51 s on 16 vCPUs (AMD EPYC).", "a search for a fragment's poses among spectators with the learned potential PET-MAD (93 atoms): 1,031 s on 16 vCPUs (Intel Xeon).", "r²SCAN+rVV10 single point on a slab in our DFT code, with a search for lower electronic states, 3 runs (92 to 93 atoms): 192 to 346 s each on 16 vCPUs (AMD EPYC, Intel Xeon).", "optB88-vdW single point on a slab in our DFT code, with a search for lower electronic states, 3 runs (92 to 93 atoms): 67 to 122 s each on 16 vCPUs (AMD EPYC, Intel Xeon).", "RPBE single point on a slab in our DFT code, with a search for lower electronic states, 3 runs (92 to 93 atoms): 44 to 71 s each on 16 vCPUs (AMD EPYC).", "rev-vdW-DF2 force constants of an adsorbate by finite differences in our DFT code (93 atoms): 206 s on 16 vCPUs (Intel Xeon)."]}